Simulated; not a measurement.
{"formula": "AgBi2SbO6", "space_group": "R3", "property": "infrared spectrum", "method": {"name": "r²SCAN, from the harmonic vibrations at Γ and the Born charges", "program": "dft", "known_error": "In our tests of r²SCAN on 200 measured infrared and Raman lines of 41 crystals, half of the frequencies were within 1.6% and nine in ten within 7%, soft ones worst, but no intensity was compared with a measurement."}, "notes": ["By symmetry, the optical modes are 9A + 9E, seen in both Raman and infrared spectra.", "Only a few kinds of bond are examined in naming a mode's motion, so it may also stretch others.", "The lines are at their harmonic, transverse frequencies. Stability away from Γ wasn't calculated. Intensities are areas, averaged over directions and for a mole of the formula as it's written. A relative one has the largest as 100. Brackets give the direction of the field that is absorbed. Only the main shares of the kinetic energy are given.", "r²SCAN can greatly overstate the polar distortion of a salt of Pb or Bi, and the frequencies and the static permittivity may then be well off.", "The values leave out spin–orbit coupling.", "The remaining notes are on the crystal's structure and ground state.", "r²SCAN puts Cu's and Ag's filled d levels too high, so such a compound's gap is typically 0.8 to 1.5 eV too narrow, and can close.", "With spin–orbit coupling a gap in r²SCAN is usually too narrow, so it needn't be nearer the real one than the gap without."], "caution": "Some of these results are doubtful; see the notes after them.", "values": {"infrared_active_lines": 18, "strongest_line_cm-1": 144, "its_intensity_km_per_mol": 1573, "total_intensity_km_per_mol": 9037, "highest_polar_longitudinal_frequency_cm-1": 625, "lines": [{"frequency_cm-1": 54, "symmetry": "A (∥ c)", "relative_intensity": 0, "raman_active": true, "kinetic_energy": "Ag 83%"}, {"frequency_cm-1": 79, "symmetry": "E (⊥ c)", "relative_intensity": 19, "raman_active": true, "kinetic_energy": "Bi 78%"}, {"frequency_cm-1": 93, "symmetry": "A (∥ c)", "relative_intensity": 0, "raman_active": true, "kinetic_energy": "Bi 81%"}, {"frequency_cm-1": 107, "symmetry": "E (⊥ c)", "relative_intensity": 6, "raman_active": true, "kinetic_energy": "Ag 64%, Bi 24%"}, {"frequency_cm-1": 144, "symmetry": "E (⊥ c)", "relative_intensity": 100, "raman_active": true, "kinetic_energy": "Bi 39%, O 29%, Sb 23%"}, {"frequency_cm-1": 160, "symmetry": "A (∥ c)", "relative_intensity": 54, "raman_active": true, "kinetic_energy": "O 47%, Bi 34%, Sb 19%", "motion": "stretches Bi–O"}, {"frequency_cm-1": 217, "symmetry": "A (∥ c)", "relative_intensity": 2, "raman_active": true, "kinetic_energy": "O 77%", "motion": "turns SbO₆ groups"}, {"frequency_cm-1": 231, "symmetry": "E (⊥ c)", "relative_intensity": 18, "raman_active": true, "kinetic_energy": "O 94%"}, {"frequency_cm-1": 305, "symmetry": "A (∥ c)", "relative_intensity": 1, "raman_active": true, "kinetic_energy": "O 99%", "motion": "bends SbO₆ groups"}, {"frequency_cm-1": 306, "symmetry": "E (⊥ c)", "relative_intensity": 91, "raman_active": true, "kinetic_energy": "O 80%, Sb 19%", "motion": "bends SbO₆ groups"}, {"frequency_cm-1": 337, "symmetry": "E (⊥ c)", "relative_intensity": 96, "raman_active": true, "kinetic_energy": "O 86%", "motion": "bends SbO₆ groups"}, {"frequency_cm-1": 354, "symmetry": "A (∥ c)", "relative_intensity": 87, "raman_active": true, "kinetic_energy": "O 66%, Sb 31%", "motion": "bends SbO₆ groups"}, {"frequency_cm-1": 394, "symmetry": "E (⊥ c)", "relative_intensity": 12, "raman_active": true, "kinetic_energy": "O 99%", "motion": "bends SbO₆ groups"}, {"frequency_cm-1": 473, "symmetry": "A (∥ c)", "relative_intensity": 18, "raman_active": true, "kinetic_energy": "O 97%", "motion": "bends SbO₆ groups"}, {"frequency_cm-1": 475, "symmetry": "E (⊥ c)", "relative_intensity": 4, "raman_active": true, "kinetic_energy": "O 98%", "motion": "stretches Sb–O antisymmetrically"}, {"frequency_cm-1": 556, "symmetry": "E (⊥ c)", "relative_intensity": 64, "raman_active": true, "kinetic_energy": "O 91%", "motion": "stretches Sb–O antisymmetrically"}, {"frequency_cm-1": 574, "symmetry": "A (∥ c)", "relative_intensity": 2, "raman_active": true, "kinetic_energy": "O 96%", "motion": "stretches Sb–O antisymmetrically"}, {"frequency_cm-1": 624, "symmetry": "A (∥ c)", "relative_intensity": 0, "raman_active": true, "kinetic_energy": "O 100%", "motion": "stretches Sb–O symmetrically"}]}, "structure": {"cell": {"a": 5.919, "c": 14.529}, "sites": [["Ag", "3a", 0, 0, 0], ["Bi", "3a", 0, 0, 0.2413], ["Bi", "3a", 0, 0, 0.7535], ["Sb", "3a", 0, 0, 0.4536], ["O", "9b", -0.003, 0.7442, 0.3583], ["O", "9b", 0.0143, 0.4111, 0.1855]], "relaxed_in": "r²SCAN", "starting_structure": "a calculated one from the Alexandria database"}, "ground_state": {"method": "r²SCAN", "program": "dft", "energy_above_hull_meV_per_atom": 71, "magnetic_order": "none"}, "notes_on_the_results": {"notes": ["The second strongest line, at 337 cm⁻¹, is 96% as strong as the strongest, so a small error could make them change places.", "The Born charges, as means over directions and each element's atoms, are 1.30 for Ag, 4.74 for Bi, 4.42 for Sb and −2.53 for O. A line's dipole needn't follow from the mean Born charges, since their principal values run from 0.77 to 1.57 for Ag, from 3.69 to 5.33 for Bi and from −3.82 to −1.37 for O.", "In this method a strain lowers the structure's energy, so it is mechanically unstable, and these values are for it undistorted."]}, "run_times": {"this_property": ["r²SCAN DFPT Γ-point phonons, permittivity and Born charges with their ground state (10 atoms, 4×4×4 k-mesh, further k-points of its own for the field's response): 30 s on 16 vCPUs (Intel Xeon)."]}}